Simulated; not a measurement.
{"formula": "MgAg2Ga", "space_group": "Fm-3m", "property": "relaxed structure and formation energy", "method": {"name": "r²SCAN", "program": "dft", "known_error": "On alloys and other crystals with few anions or none in our tests, it missed measured formation enthalpies by 0.05 eV per atom and volumes by 1.5% on average. Its competing phases and elements may have used any of our builds. Put on one zero, their energies agreed within 0.13 meV per atom in nine of ten, but about one magnetic run in fifty ended in another state."}, "notes": ["A learned potential took the relaxation's first steps, and DFT finished it. No distortion of lower symmetry was looked for, except any that an order of spins or orbitals brings, so the crystal may be unstable against one.", "The hull is built from a list of measured and predicted phases of these elements, in the same method. Most of those were relaxed by a learned potential and then loosely by DFT, which in a few left the potential's cell as it was.", "In our tests the cohesive energies of 22 transition metals missed by 0.4 eV per atom on average, and a compound carries its elements' errors in proportion.", "The states at the Fermi level are averaged over about 0.1 eV.", "The formation energy is relative to hcp Mg, fcc Ag and α-Ga.", "The relaxed crystal is itself among the listed phases, one from the Materials Project."], "values": {"formation_energy_eV_per_atom": -0.119, "energy_above_hull_meV_per_atom": 8, "cohesive_energy_eV_per_atom": 2.69, "band_gap_eV": 0.0, "states_at_fermi_level_per_eV_per_atom": 0.2, "unenhanced_sommerfeld_coefficient_mJ_per_K2_per_mol_of_atoms": 0.48, "density_g_per_cm3": 7.57, "volume_Å3_per_atom": 16.99, "magnetic_order": "none", "dimensions_of_bonding": 3, "is_polar": false, "nearest_neighbours_Å": {"Ag–Ga": 2.8, "Mg–Ag": 2.8}, "neighbours": {"Mg": "8 Ag at 2.80 Å and 6 Ga at 3.24 Å", "Ag": "4 Ga at 2.80 Å, 4 Mg at 2.80 Å and 6 Ag at 3.24 Å", "Ga": "8 Ag at 2.80 Å and 6 Mg at 3.24 Å"}, "lowest_mixture_of_other_formulas": [{"formula": "MgAg3", "space_group": "Cmcm", "share_of_atoms": 0.617, "formation_energy_eV_per_atom": -0.13, "structure_is_by_analogy": true}, {"formula": "Mg2Ga5", "space_group": "I4/mmm", "share_of_atoms": 0.335, "formation_energy_eV_per_atom": -0.137, "structure_is_from": "the Materials Project"}, {"formula": "Ag7Ga2", "space_group": "P-62m", "share_of_atoms": 0.048, "formation_energy_eV_per_atom": -0.014, "structure_is_by_analogy": true}], "energy_above_that_mixture_meV_per_atom": 8}, "structure": {"cell": {"a": 6.477}, "sites": [["Mg", "4a", 0, 0, 0], ["Ag", "8c", 0.25, 0.25, 0.25], ["Ga", "4b", 0.5, 0.5, 0.5]], "relaxed_in": "r²SCAN", "before_relaxation": {"source": "a calculated one from the Open Quantum Materials Database", "space_group": "Fm-3m", "cell": {"a": 6.562}, "sites": [["Mg", "4a", 0, 0, 0], ["Ag", "8c", 0.25, 0.25, 0.25], ["Ga", "4b", 0.5, 0.5, 0.5]]}}, "notes_on_the_results": {"notes": ["Another structure of this formula, one built by analogy with a form of MgAu₂Ga, in space group P6_3/mmc, lies 2 meV per atom above the crystal, which counts as a tie, and its volume is about 8% larger.", "No lower state came from starting with parallel spins."]}, "run_times": {"relaxation_and_ground_state": ["The learned potential PET-MAD, first guess at the structure, which DFT may not use (4 atoms): 14 s on 4 vCPUs (AMD EPYC).", "r²SCAN single point, 4 runs (4 atoms): from 4 s (8×8×8 k-mesh, light settings) to 6 s (8×8×8 k-mesh, spin-polarised, light settings) on 4 vCPUs (AMD EPYC), summing to 21 s.", "r²SCAN relaxation, 2 runs (4 atoms, 4 steps): 7 s (8×8×8 k-mesh) and 15 s (15×15×15 k-mesh) on 4 vCPUs (AMD EPYC).", "r²SCAN single point with band energies (4 atoms, 9×9×9 k-mesh, bands at 108 k-points): 7 s on 4 vCPUs (AMD EPYC).", "Together these used 4.3 vCPU-minutes."]}}